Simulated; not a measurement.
{"formula": "Sr3MgIn2", "space_group": "P4/mmm", "property": "Bader charges", "method": {"name": "r²SCAN, with Bader's analysis of the density", "program": "our DFT code", "known_error": "In our tests on over 100 crystals, our DFT code's and VASP's mean charges of an element differed by 0.01 e in the median, and by about 0.3 e at most, in perchlorates, where our DFT code's match a calculation with all the electrons."}, "notes": ["Sites are numbered by element in the order of the structure's list, and are given only where an element's atoms differ by 0.05 e or more.", "A Bader charge is not an oxidation state: in a salt it's usually smaller, and in an alloy it also counts how the atoms share the space.", "Our own script averages the atoms' charges, and gives any maximum of the density on a bond between two like atoms of a non-metal or metalloid to those atoms.", "Electrons between the atoms, as in an electride, count as an atom's unless the density has a maximum there."], "values": {"mean_charges_e": {"Sr": 1.24, "Mg": -0.91, "In": -1.4}, "charges_of_unlike_sites_e": {"Sr1": 1.28, "Sr2": 1.22}, "mean_basin_volumes_Å3": {"Sr": 23.0, "Mg": 44.5, "In": 46.7}}, "structure": {"cell": {"a": 4.098, "c": 12.324}, "sites": [["Sr", "1a", 0, 0, 0], ["Sr", "2g", 0, 0, 0.3222], ["Mg", "1d", 0.5, 0.5, 0.5], ["In", "2h", 0.5, 0.5, 0.1636]], "relaxed_in": "r²SCAN", "starting_structure": "a calculated one from the Alexandria database"}, "ground_state": {"method": "r²SCAN", "program": "our DFT code", "energy_above_hull_meV_per_atom": 46, "magnetic_order": "none"}, "run_times": {"this_property": ["Our DFT code, r²SCAN single point with Bader charges (6 atoms, 432 k-points): 13 s on 4 vCPUs (AMD EPYC)."]}}